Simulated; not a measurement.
{"formula": "CaTe2O5", "space_group": "P2_1/c", "property": "point defect", "of": {"defect": "interstitial Ca"}, "method": {"name": "r²SCAN supercell at one k-point, searched from several starting structures in PBEsol, relaxed in VASP, given its energies by single points in our DFT code, corrected for its size, and set against HSE06's band edges", "program": "VASP 6.6.1 for the supercells' structures, with our DFT code for their energies, our DFT code for the band edges and the permittivity, and pydefect 0.10.1 for the correction", "known_error": "This sort of defect wasn't checked systematically, but donors' levels deeper than 0.1 eV were 0.4 eV from measured ones on average, and anion vacancies' 0.6 eV; formation energies were 0.5 eV off for Schottky and Frenkel pairs, nearly all in halides, and a like calculation of neutral oxygen vacancies was 0.8 eV off. All those tests but the oxygen vacancies' had VASP's energies for the supercells, and not our DFT code's. The cells weren't relaxed again in our DFT code, which would usually change the energies only slightly."}, "notes": ["Charges from +2 to 0 were calculated, in a supercell of 64 atoms whose images lie 11.1 Å apart. There, at one mean-value k-point, away from Γ, VASP relaxed seven defect structures with PBEsol, and then, with r²SCAN, the best at each charge that the defect held. A relaxation stops, often at its first step in the second functional, once it is predicted to gain under 4 meV more in the first or 8 meV in the second, and that gain is counted. One that runs out of steps may have up to 50 meV left. The size correction (after Kumagai and Oba) uses a static permittivity of 8.5 to 19.4 by axis.", "Only its likeliest places were calculated, so a lower one may have been missed. Only the nearest neighbours are listed, so longer bonds may be left out. HSE06 often makes so wide a gap too narrow, by a few tenths of an eV or, in the widest, by over 2 eV, so levels may lie further from one edge or both than is given, and one just inside the true gap may be missed. The edges' error also passes into the formation energies of charged states, and of those with a shallow or localised carrier.", "The remaining notes are on the crystal's structure and ground state.", "The gap in r²SCAN is typically 20 to 30% too narrow, by our tests."], "caution": "Some of these results are doubtful; see the notes after them.", "values": {"host_band_gap_eV": 4.72, "stable_charges": null, "transition_levels": [{"charges": "+2/+1", "above_valence_band_eV": null, "below_conduction_band_eV": null}, {"charges": "+1/0", "above_valence_band_eV": null, "below_conduction_band_eV": null}], "formation_energy_with_fermi_level_at_valence_band_top_eV": {"+2": -1.84, "+1": null, "0": 5.15}, "formation_energy_with_fermi_level_in_mid_gap_eV": null, "growth_for_these_energies": {"favours_the_defect": "most", "chemical_potentials_from_elements_at_0_K_eV": {"Ca": -5.68}, "in_equilibrium_with": ["elemental Te", "solid Ca₄Te₅O₁₄ from the Materials Project"]}, "opposite_growth": {"chemical_potentials_from_elements_at_0_K_eV": {"Ca": -6.48}, "in_equilibrium_with": ["solid TeO₂ from the Materials Project", "solid CaTe₃O₈ from the Materials Project"], "adds_to_formation_energy_eV": 0.8}, "unpaired_electrons": {"+2": 0, "+1": 1, "0": 0}}, "structure": {"cell": {"a": 9.469, "b": 5.735, "c": 11.093, "beta": 114.76}, "sites": [["Ca", "4e", 0.0221, 0.2012, 0.1396], ["Te", "4e", 0.2612, 0.6809, 0.2215], ["Te", "4e", 0.3492, 0.143, 0.4901], ["O", "4e", 0.1171, 0.6428, 0.5866], ["O", "4e", 0.1391, 0.511, 0.2855], ["O", "4e", 0.2043, 0.522, 0.8453], ["O", "4e", 0.2253, 0.0883, 0.5977], ["O", "4e", 0.4779, 0.6066, 0.0909]], "relaxed_in": "r²SCAN", "starting_structure": "a measured one from the Crystallography Open Database"}, "ground_state": {"method": "r²SCAN", "program": "our DFT code", "energy_above_hull_meV_per_atom": 0, "magnetic_order": "none"}, "notes_on_the_results": {"notes": ["Aligned by the mean electrostatic potential, HSE06's valence-band top lies 0.56 eV below r²SCAN's, and its conduction-band bottom 0.28 eV above r²SCAN's, whose gap is 3.87 eV with the supercell's settings. These values leave out spin–orbit coupling, which hardly changes the ground state's gap. Unless it is said below, a deep level stays put while those edges move, so its depth changes by that edge's shift.", "The formation energies and levels are from single points in our DFT code with r²SCAN, at the same k-point, on the structures that VASP relaxed: the perfect cell's and the defect's at charges of +2, +1 and 0, and also as the trapped electron distorts it. The elements' energies are our DFT code's too, as the chemical potentials are. The structures, the spins, the orbitals that decide which states count and the relaxation that follows a capture are VASP's. So are r²SCAN's own gap and band edges above.", "The charges' crossing (+2/0) lies 3.49 eV above the valence-band top.", "At a charge of +2, it has 4 O at 2.27 to 2.38 Å. At a charge of 0, it has 4 O at 2.28 to 2.39 Å, and one O atom has moved 0.8 Å away from it. At a charge of +1 the defect has the localised electron. 35% of its orbital is on one Te, with 40% in all on two O nearby. The Te's 4 bonds to O, of 1.83 to 2.37 Å, lengthen by between 0.04 and 0.15 Å. The Te moves 0.29 Å relative to those neighbours.", "From its element at 0 K, whatever else that would form, it costs 5.68 eV less.", "The following capture's numbers are only for information, and aren't settled, since the energy of one of its two charges isn't. At a charge of +1 the defect can capture a hole from the valence-band top, which frees 3.10 eV. The atoms then move, by 5.5 amu^½ Å in mass-weighted distance, and give 2.01 eV to phonons, so the emission peaks at 1.09 eV. Of that relaxation, 0.33 eV is the correction for the cell's size, mostly for the ions' polarisation beyond it. The motion and its forces are only those within the cell. By the forces that set off that motion, the phonons' mean energy is 42 meV, and so the Huang–Rhys factor is 48. That makes the band 0.68 eV wide at half its height in the cold, and 0.83 eV at 300 K. The two states' parabolas cross 0.15 eV up, which is the classical barrier to capture without light. Any error in HSE06's gap passes into these energies.", "No run was made at a negative charge, since the search stops where PBEsol shows no level of the defect's own for more electrons, so such a state isn't ruled out.", "At a charge of +1 the electron is loosely trapped. In our tests such ones came out up to 1.1 eV deeper than in HSE06, so that charge's energy and levels aren't settled. That charge may be the lowest in mid-gap, so the energy there isn't settled.", "These numbers aren't settled, and are only for information. The charges that came out stable are +2, +1 and 0. With the Fermi level at the valence-band top, the formation energy came out at 1.26 eV at a charge of +1. A localised carrier's energy is from an orbital of the distorted cell without it, and moves with its band edge from r²SCAN to HSE06. Counted from the valence-band top, the runs put the level (+2/+1) at 3.10 eV and the level (+1/0) at 3.89 eV. In mid-gap the formation energy came out at 2.88 eV.", "O₂ is taken as no richer than at 1000 K and 1 bar, and all else is at 0 K. With the Fermi level less than 0.92 eV above the valence-band top its energy is below zero, so it would form until it had pushed the Fermi level back."]}, "run_times": {"this_property": ["Our DFT code, r²SCAN single point (32 atoms, 16 k-points): 23 s on 4 vCPUs (Intel Xeon 6975P-C).", "Our DFT code, HSE06 single point with band energies (32 atoms, 12 k-points, bands at 1 k-point): 3.1 min on 16 vCPUs (AMD EPYC).", "Our DFT code, r²SCAN single point with band energies (32 atoms, 45 k-points, bands at 4 k-points): 37 s on 16 vCPUs (Intel Xeon).", "Our DFT code, r²SCAN DFPT Γ-point phonons, permittivity and Born charges with their ground state (32 atoms, 16 k-points, further k-points of its own for the field's response): 2.4 min on 16 vCPUs (Intel Xeon).", "pydefect, finite-size charge corrections, 16 runs: 2 to 4 s each on 4 vCPUs, summing to 42 s.", "Our DFT code, r²SCAN single point, 5 runs (1 k-point): from 30 s (65 atoms, charged cell) to 2.3 min (65 atoms) on 4 vCPUs (Intel Xeon), summing to 7.6 min.", "Our DFT code, r²SCAN single point with band energies (32 atoms, 45 k-points, bands at 12 k-points): 99 s on 4 vCPUs (Intel Xeon).", "Its runs, timed or not, include those on the perfect crystal, and any on an element, but not those behind its hull of competing phases."]}}